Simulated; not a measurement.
{"formula": "Mg2CuZn", "space_group": "P4/mmm", "property": "relaxed structure and formation energy", "method": {"name": "r²SCAN", "program": "dft", "known_error": "On alloys and other crystals with few anions or none in our tests, it missed measured formation enthalpies by 0.05 eV per atom and volumes by 1.5% on average. Its competing phases and elements may have used any of our builds. Put on one zero, their energies agreed within 0.13 meV per atom in nine of ten, but about one magnetic run in fifty ended in another state."}, "notes": ["A learned potential took the relaxation's first steps, and DFT finished it. No distortion of lower symmetry was looked for, except any that an order of spins or orbitals brings, so the crystal may be unstable against one.", "The hull is built from a list of measured and predicted phases of these elements, in the same method. Most of those were relaxed by a learned potential and then loosely by DFT, which in a few left the potential's cell as it was.", "In our tests the cohesive energies of 22 transition metals missed by 0.4 eV per atom on average, and a compound carries its elements' errors in proportion.", "The states at the Fermi level are averaged over about 0.1 eV.", "The formation energy is relative to hcp Mg, fcc Cu and hcp Zn."], "structure": {"cell": {"a": 3.166, "c": 6.465}, "sites": [["Mg", "2g", 0, 0, 0.2363], ["Cu", "1c", 0.5, 0.5, 0], ["Zn", "1d", 0.5, 0.5, 0.5]], "relaxed_in": "r²SCAN", "before_relaxation": {"source": "a calculated one from the Alexandria database", "space_group": "P4/mmm", "cell": {"a": 3.159, "c": 6.705}, "sites": [["Mg", "2g", 0, 0, 0.2329], ["Cu", "1c", 0.5, 0.5, 0], ["Zn", "1d", 0.5, 0.5, 0.5]]}}, "values": {"formation_energy_eV_per_atom": -0.073, "energy_above_hull_meV_per_atom": 83, "cohesive_energy_eV_per_atom": 2.27, "band_gap_eV": 0.0, "states_at_fermi_level_per_eV_per_atom": 0.27, "unenhanced_sommerfeld_coefficient_mJ_per_K2_per_mol_of_atoms": 0.64, "density_g_per_cm3": 4.55, "volume_Å3_per_atom": 16.2, "magnetic_order": "none", "dimensions_of_bonding": 3, "is_polar": false, "nearest_neighbours_Å": {"Mg–Cu": 2.71, "Mg–Zn": 2.81}, "neighbours": {"Mg": "4 Cu at 2.71 Å, 4 Zn at 2.81 Å and 5 Mg (1 at 3.05 and 4 at 3.17 Å)", "Cu": "8 Mg at 2.71 Å, 4 Cu at 3.17 Å and 2 Zn at 3.23 Å", "Zn": "8 Mg at 2.81 Å, 4 Zn at 3.17 Å and 2 Cu at 3.23 Å"}, "lowest_mixture_of_other_formulas": [{"formula": "MgCuZn", "space_group": "Imma", "share_of_atoms": 0.75, "formation_energy_eV_per_atom": -0.208, "structure_is_from": "the Materials Project"}, {"formula": "Mg", "share_of_atoms": 0.25}], "energy_above_that_mixture_meV_per_atom": 83}, "notes_on_the_results": {"notes": ["Another structure of this formula, one from Alexandria in space group Cmcm, lies 60 meV per atom below the crystal. That structure has a formation energy of −0.133 eV per atom and 16.5 Å³ per atom, and is listed with 8 atoms in its primitive cell. On its own mesh of k-points, that structure's gap is zero in r²SCAN.", "No lower state came from starting with parallel spins."]}, "run_times": {"relaxation_and_ground_state": ["The learned potential PET-MAD, first guess at the structure, which DFT may not use (4 atoms): 10 s on 4 vCPUs (AMD EPYC).", "r²SCAN single point, 4 runs (4 atoms): from 7 s (128 k-points, spin-polarised) to 13 s (486 k-points, spin-polarised, light settings) on 4 vCPUs (Intel Xeon), summing to 38 s.", "r²SCAN relaxation (4 atoms, 576 k-points, 7 steps): 16 s on 4 vCPUs (Intel Xeon).", "r²SCAN relaxation (4 atoms, 3,150 k-points, 5 steps): 12 s on 16 vCPUs (Intel Xeon).", "r²SCAN single point with band energies (4 atoms, 648 k-points, bands at 306 k-points): 12 s on 4 vCPUs (Intel Xeon).", "Together these used 8.3 vCPU-minutes."]}}